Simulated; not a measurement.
{"formula": "Ba4RhCuZn2", "space_group": "P-6m2", "property": "electric field gradients and quadrupole couplings", "method": {"name": "r²SCAN+rVV10", "program": "dft", "known_error": "In our tests on 74 crystals, 83 quadrupole couplings of various elements lay typically 10% from the measured ones, and within 25% four times in five, though small ones can be far off."}, "notes": ["The gradients are for atoms at rest. Vzz is the tensor's principal value of largest size. A coupling is the size of eQVzz/h, for the isotope's tabulated quadrupole moment Q (Stone, IAEA, INDC(NDS)-0833, 2021). A site's number counts its element's sites in the structure's order."], "structure": {"cell": {"a": 4.46, "c": 16.912}, "sites": [["Ba", "2g", 0, 0, 0.3744], ["Ba", "2h", "1/3", "2/3", 0.123], ["Rh", "1e", "2/3", "1/3", 0], ["Cu", "1f", "2/3", "1/3", 0.5], ["Zn", "1a", 0, 0, 0], ["Zn", "1d", "1/3", "2/3", 0.5]], "relaxed_in": "r²SCAN+rVV10", "starting_structure": "a calculated one from the Open Quantum Materials Database"}, "values": {"sites": {"Ba1": {"Vzz_1e21_V_per_m2": -3.22, "asymmetry": 0.0, "isotope": "137Ba", "quadrupole_coupling_size_MHz": 18.4, "highest_NQR_line_MHz": 9.2}, "Ba2": {"Vzz_1e21_V_per_m2": -4.83, "asymmetry": 0.0, "isotope": "137Ba", "quadrupole_coupling_size_MHz": 27.6, "highest_NQR_line_MHz": 13.8}, "Rh": {"Vzz_1e21_V_per_m2": 6.87, "asymmetry": 0.0}, "Cu": {"Vzz_1e21_V_per_m2": 4.73, "asymmetry": 0.0, "Vzz_axis": "along c", "isotope": "63Cu", "quadrupole_coupling_size_MHz": 25.2, "highest_NQR_line_MHz": 12.6}, "Zn1": {"Vzz_1e21_V_per_m2": 8.38, "asymmetry": 0.0, "isotope": "67Zn", "quadrupole_coupling_size_MHz": 24.7, "highest_NQR_line_MHz": 7.42}, "Zn2": {"Vzz_1e21_V_per_m2": 5.14, "asymmetry": 0.0, "isotope": "67Zn", "quadrupole_coupling_size_MHz": 15.2, "highest_NQR_line_MHz": 4.55}}}, "ground_state": {"method": "r²SCAN+rVV10", "program": "dft", "energy_above_hull_meV_per_atom": 6, "magnetic_order": "none"}, "notes_on_the_results": {"notes": ["By Löwdin's projections, Cu's d orbitals hold 9.79 electrons, and dxy + dx²−y² − (dxz + dyz)/2 − dz² is 0.00, with z along the axis of Vzz. These counts move charge from anions to cations, so they compare only between sites with like neighbours, and to about 0.03 electron. A positive imbalance makes Vzz more positive, but uneven p orbitals, which aren't counted, often outweigh it.", "At Ba1, Ba2, Rh, Zn1 and Zn2, a coarser mesh of k-points may change the gradient by up to a quarter, or by 0.04 × 10²¹ V/m² where it is small."]}, "run_times": {"this_property": ["r²SCAN+rVV10 single point with electric field gradients, 2 runs (8 atoms): 23 s (784 k-points) and 35 s (1,620 k-points) on 16 vCPUs.", "r²SCAN+rVV10 single point (8 atoms, 363 k-points): 49 s on 4 vCPUs (AMD EPYC).", "Together these used 19 vCPU-minutes."]}}